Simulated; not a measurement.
{"formula": "Sr2MgPt4Al3", "space_group": "P-4m2", "property": "optical response and colour of a metal", "method": {"name": "r²SCAN", "program": "dft", "known_error": "In our tests on 21 metals, its reflectance near 633 nm missed the measured one by 4 percentage points in the median, but by 19 to 28 in copper, TiN and AuAl₂, and in an earlier test by 38 in VN."}, "notes": ["The spectrum is that of independent particles, without local fields or spin–orbit coupling. The free electrons' damping isn't calculated, but taken as 0.1 eV. The transitions between bands are smeared by 0.1 eV, and their lifetimes, which would smooth peaks and dips, are left out.", "A reflectance is a flat surface's at normal incidence, and the colour is that of its mirror reflection in daylight. They and ε are means over polarisations. The film is free-standing and has that mean ε, and the sunlight is AM1.5G. The sphere is far smaller than the wavelength, and a value for a range is a mean over photon energy.", "The lowest plasmon is taken as the first energy at which ε₁ rises through zero with an ε₂ under 2, or under 5 if that zero is sharp. The strongest peak of energy loss can lie far higher. Over 8 eV ε₁ often grazes zero, so the plasmon can be many eV wide, and another zero could have counted. Its energy hasn't been tested against measurement."], "structure": {"cell": {"a": 4.416, "c": 10.324}, "sites": [["Sr", "2g", 0, 0.5, 0.258], ["Mg", "1a", 0, 0, 0], ["Pt", "1c", 0.5, 0.5, 0.5], ["Pt", "1d", 0, 0, 0.5], ["Pt", "2g", 0, 0.5, 0.8624], ["Al", "1b", 0.5, 0.5, 0], ["Al", "2g", 0, 0.5, 0.6169]], "relaxed_in": "r²SCAN", "starting_structure": "a calculated one from the Alexandria database"}, "values": {"unscreened_plasma_energy_of_free_electrons_eV": 4.84, "least_unscreened_plasma_energy_over_polarisations_eV": 3.99, "polarisation_of_plasmon_and_onset": "across c", "lowest_plasmon_eV": 11.55, "interband_onset_eV": null, "reflectance_percent": {"450 nm": 56, "550 nm": 66, "633 nm": 66, "650 nm": 66}, "permittivity_at_633_nm": {"ε1": -10, "ε2": 15}, "interband_ε2": {"0.5 eV": 66, "0.75 eV": 58, "1 eV": 35, "1.25 eV": 26, "1.5 eV": 18, "2 eV": 14, "3 eV": 5.7, "5 eV": 4.8}, "plasmonic_quality_−ε1/ε2_at_633_nm": 0.69, "colour_CIELAB": {"L*": 85, "a*": -4, "b*": 9, "C*": 10}, "sunlight_absorbed_by_an_opaque_piece_percent": 32, "daylight_through_a_10_nm_film_percent": 34, "width_of_hyperbolic_range_eV": 0.0, "absorption_of_a_small_sphere_in_water_um2_per_um3": {"400 to 700 nm": 31, "700 to 1350 nm": 5.2}, "mean_interband_ε2_from_800_to_2500_nm": 39}, "ground_state": {"method": "r²SCAN", "program": "dft", "energy_above_hull_meV_per_atom": 3, "magnetic_order": "none"}, "notes_on_the_results": {"notes": ["The free electrons' plasma energy is 4.84 eV (5.2 across c and 4.0 along c). The plasmon is given for light polarised across c, where the crystal conducts best. That polarisation's ε₁ first rises through zero at 5.67 eV, but with an ε₂ of 3.7 that is too damped to count as a plasmon. With such a loss a zero counts only if its width is under a fifth of its energy, and this one's width is more than that energy. The lowest zero that is sharp, or has little loss, is the plasmon at 11.55 eV.", "Up to 8 eV, the mean ε₂ of the transitions between bands has a local peak of 7.9 at 3.6 eV. For light polarised across c, the ε₂ of the transitions between bands is already over 1 at 0.3 eV, the lowest energy that is looked at, so no onset is given. A clear window, in which it stays under 1 just above the plasmon, is looked for only where the plasmon lies under 5 eV.", "At 633 nm, by axis, ε is −7.4 + 16i across c and −15 + 12i along c. Depending on the polarisation, it reflects 61% across c and 76% along c, a contrast of 15 points.", "Between 0.5 and 5 eV, a small sphere of it in water absorbs with its most prominent peak at 2.85 eV, where its cross-section for each volume is 64 μm² per μm³ and ε is −3.5 + 3.2i for the polarisation that absorbs most. By 5 eV that cross-section has risen further, to 79. The sphere's plasmon needs ε₁ near −3.5 and a small ε₂.", "From 4.23 eV to 5.09 eV, ε₁ is negative for one polarisation and positive for another, and that is the widest of several such stretches. But to count as hyperbolic it has to be larger in size than ε₂ in both, and no such range is 0.05 eV wide. Within that stretch it comes nearest at 4.48 eV, where ε is −1.7 + 4.3i across c and 1.3 + 5.0i along c."]}, "run_times": {"this_property": ["r²SCAN single point with independent-particle optics (10 atoms, 294 k-points, 147-point k-mesh for the optics, 148 bands, k·p interpolation between the k-points): 1.9 min on 4 vCPUs (AMD EPYC)."]}}